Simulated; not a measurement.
{"step": "Al(Cp)* → Al* + (Cp)*", "abbreviations": {"Cp": "cyclopentadienyl, C5H5"}, "face": "D0₂₃-ZrAl₃(110)", "about": "Part of a network of reactions for the thermal atomic layer deposition of ZrAl3 on itself. The slab was cut from the crystal at rev-vdW-DF2's lattice (a = 4.007, c = 17.296 Å), and is 8.6 Å thick, with its lowest 57% of atoms held and Al outermost. In rev-vdW-DF2 it had the lowest surface energy of 26 endings of 5 low-index faces that aren't polar, each in its smallest cell, at chemical potentials midway between those of the film's equilibria with its two neighbouring solids. In rev-vdW-DF2's tests of this slab with Cl, CO and an adatom, a finer k-mesh than the energies' moved an energy of adsorption by up to 0.03 eV (1.9%), a wider cell (where the site was the same) by 0.01 eV (0.7%), and more held layers by 0.05 eV (3.6%), where the percentages are of those energies' mean size. The film is taken to be this form of the crystal, though it may grow in another, or be amorphous.", "method": "Plane-wave PAW DFT in our DFT code. rev-vdW-DF2 made the structures and vibrations, from starts that learned potentials proposed, and r²SCAN+rVV10, optB88-vdW and RPBE are single points on those structures. optB88-vdW is close kin to rev-vdW-DF2, so their agreement shows little, and RPBE has no dispersion, so it binds large fragments too weakly. A star marks what is adsorbed. Each fragment is alone in its cell on a clean face, where a film that grows is crowded and rough. Energies are electronic, with no zero-point energy unless they say so. The slab is Al66Zr18, with its lowest 48 atoms held, in a cell of 1.47 nm² by 25 Å, with a dipole correction. Its k-mesh is 2×2 shifted for structures and 3×3 shifted for energies, which are extrapolated from a Gaussian smearing of 0.2 eV. Each energy had a search for lower electronic states. rev-vdW-DF2's also tested for a magnet, and the other methods have spin only where it found one. Wavenumbers are with the slab held still, so by the reduced mass the stretch of a bond to one of its atoms is too low, by up to about half where that atom is much the lighter. Reactants and products are each at their lowest found, and apart, from runs that aren't among those timed here. Free molecules and solids were relaxed in rev-vdW-DF2 too, in cells and meshes of their own, and each method has one cutoff for them and the slab. Atoms count as bonded within 1.22 times the sum of their covalent radii plus 0.1 Å, and hollows of different stacking aren't told apart.", "search": "The learned potential PET-MAD began 32 scans, and refined the lowest, which it also tried at 24 other places. Another learned potential climbed from 32 copies of the lowest tops. DFT tried 4 of the lowest paths, and a lower one may exist. Moves between sites and conformers are taken to be faster than the step. One calculator jumped between all these structures, which is the likely cause of any warning on its trajectory's energy.", "known_errors": ["Against 15 barriers of small molecules on Ru, Rh, Ir and NiAl, derived from measurements (three are those of functionals that match molecular beams, one of them RPBE), the mean absolute error was 0.41 eV (46% of the mean size) in rev-vdW-DF2, 0.50 (55%) in r²SCAN+rVV10, 0.35 (39%) in optB88-vdW and 0.16 (18%) in RPBE. On average rev-vdW-DF2 put the 7 from the gas 0.56 eV (77%) too low, the 5 splittings on the surface 0.29 eV (31%) too low and the 3 recombinations 0.28 eV (22%) too high. In rev-vdW-DF2, 29 differences between them of over 0.2 eV (0.87 on average) were 58% off, and 86% had the right sign. So rev-vdW-DF2 missed our pass mark (0.2 eV and 25%, with differences under 50% off and 85% right in sign). RPBE met it. Trends between faces are barely tested. No measured case had a halogen, a precursor or a large ligand, or was on Mo or a silicide.", "In all 26 whole reactions that were checked against tabulated enthalpies (of metal halides, carbonyls and RuO₄), all four methods put the way from the gaseous precursor to the film too far uphill, by a mean 1.6 to 1.9 eV a molecule (47% to 57% of the mean size). Their spread doesn't show this error, and how it's shared among the steps is unknown.", "A random 162 steps were searched again on PET-MAD alone, about three times as hard and from another seed. In rev-vdW-DF2 its top was over 0.1 eV lower (about 14% of a typical barrier) in 24, and that much higher in 11. Only 10 of the lower ones were converged saddles that lead to the products, and those were at most 0.5 eV lower.", "As a test of the program alone, VASP made r²SCAN+rVV10 single points on the same structures for 1099 steps of smaller fragments without spin. Its barriers differed from our DFT code's by a mean 0.004 eV (0.6% of their mean size), and by at most 0.03."], "outcome": "The top is a saddle that was converged on DFT's forces, with a negative curvature along its mode. DFT relaxations from its two sides gave the structures before and after it. Those could stop at 0.05 eV/Å, so either may be a shelf and no true minimum.", "top_above_the_reactants_eV": {"rev-vdW-DF2": 0.61, "r²SCAN+rVV10": 0.73, "optB88-vdW": 0.59, "RPBE": 0.75, "range": "0.16 eV, 24% of their mean size (0.14 eV without RPBE)"}, "top_above_the_free_molecule_eV": {"rev-vdW-DF2": -1.18, "r²SCAN+rVV10": -1.39, "optB88-vdW": -1.11, "RPBE": -0.43, "range": "0.96 eV, 93% of their mean size (0.28 eV without RPBE)", "signs": "agree"}, "reaction_energy_eV": {"rev-vdW-DF2": -0.04, "r²SCAN+rVV10": 0.01, "optB88-vdW": -0.07, "RPBE": 0.08, "range": "0.15 eV, of values near zero (0.08 eV without RPBE)", "signs": "differ, but only by RPBE's"}, "rates": {"about": "By transition-state theory, at kT/h over the highest in free energy of the top and the two sides, with no tunnelling, diffusion or count of equivalent paths. Where two fragments meet, a constant is per site, and is to be multiplied by both coverages. The adsorbate's atoms vibrate harmonically on a rigid slab, with imaginary modes and those under 50 cm⁻¹ raised to that, which understates the entropy of what is loosely bound.", "°C": [200, 300, 400], "forward": {"rev-vdW-DF2_zero_point_change_to_the_top_eV": -0.05, "rev-vdW-DF2_prefactor_over_the_top_at_300_°C_per_s": "2.3e+12", "log10_rate_constant_per_s": {"rev-vdW-DF2": [6.4, 7.5, 8.3], "r²SCAN+rVV10": [5.1, 6.4, 7.3], "optB88-vdW": [6.6, 7.6, 8.4], "RPBE": [4.9, 6.2, 7.2], "range": [1.7, 1.4, 1.2], "range_without_RPBE": [1.5, 1.2, 1.1]}}, "backward": {"rev-vdW-DF2_zero_point_change_to_the_top_eV": -0.02, "rev-vdW-DF2_prefactor_over_the_top_at_300_°C_per_s": "3.5e+12", "log10_rate_constant_per_s": {"rev-vdW-DF2": [5.8, 7.0, 7.8], "r²SCAN+rVV10": [5.0, 6.4, 7.3], "optB88-vdW": [5.6, 6.8, 7.7], "RPBE": [5.6, 6.8, 7.7], "range": [0.8, 0.6, 0.5], "range_without_RPBE": [0.8, 0.6, 0.5]}}, "from_the_gas": {"about": "Of an ideal gas that is trapped at every collision, and then either leaves or takes this step, on 15 sites a nm².", "collisions_per_site_and_s_at_10_Pa": [8400.0, 7600.0, 7100.0], "log10_chance_per_collision": {"rev-vdW-DF2": [0.0, 0.0, 0.0], "r²SCAN+rVV10": [0.0, 0.0, 0.0], "optB88-vdW": [0.0, 0.0, 0.0], "RPBE": [-0.1, -0.3, -0.6], "range": [0.1, 0.3, 0.6], "range_without_RPBE": [0.0, 0.0, 0.0]}}}, "in_rev-vdW-DF2": {"apart": {"Al(Cp)*": "Al to 4 Al and 1 Zr", "Al*": "Al to 5 Al", "(Cp)*": "C to 1 Al (×2)"}, "along_the_path": {"before": {"eV_against_the_top_on_the_structures_mesh": -0.22, "parting_Al1–C10_Å": 2.1, "bonded": "Al to 4 Al and 1 Zr"}, "top": {"eV_against_the_top_on_the_structures_mesh": 0.0, "parting_Al1–C10_Å": 2.47, "bonded": "Al to 5 Al and 1 Zr; C to 1 Al"}, "after": {"eV_against_the_top_on_the_structures_mesh": -0.23, "parting_Al1–C10_Å": 3.5, "bonded": "Al to 5 Al and 1 Zr; C to 1 Al (×2)"}}, "at_the_top": {"bonds_to_the_slab_Å": {"Al1–Al(s)": [2.58, 2.63, 2.75, 2.87, 3.0], "Al1–Zr(s)": [3.41], "C8–Al(s)": [2.39]}, "own_bonds_Å": {"C2–C4": 1.41, "C4–C6": 1.42, "C6–C8": 1.43, "Al1–C10": 2.47, "C2–C10": 1.42, "C8–C10": 1.45}, "bader_charge_e": -0.56, "bader_charges_e": {"Al1": 0.14, "C2": -0.05, "C4": -0.07, "C6": -0.19, "C8": -0.31, "C10": -0.27}, "work_function_eV": {"clean": 4.21, "with_it": 4.05}, "d_band_centre_of_the_bonded_atoms_when_clean_eV": 1.24, "largest_move_of_a_slab_atom_Å": 0.46, "wavenumbers_cm-1": "69i 47 58 88 128 180 186 225 245 562 569 712 727 740 785 814 832 862 977 990 1040 1052 1098 1233 1319 1337 1407 1412 3072 3087 3104 3110 3129", "structure_Å": "Al1 0.00 0.00 0.97; C2 2.01 1.28 2.92; H3 1.32 2.04 3.27; C4 3.35 1.49 2.56; H5 3.87 2.45 2.60; C6 3.92 0.25 2.18; H7 4.98 0.05 2.01; C8 2.91 -0.75 2.24; H9 3.10 -1.82 2.30; C10 1.72 -0.10 2.75; H11 0.90 -0.64 3.24; Zr(s) 1.64 1.77 -1.44; Al(s) -0.28 -0.31 -1.57; Al(s) -2.71 0.21 0.04; Al(s) -0.81 2.33 0.06; Al(s) 0.30 -2.75 -0.20; Al(s) 2.39 -0.85 -0.09"}}, "notes": ["No barrier was sought between the gas and its adsorbed state."], "run_times": ["a search for a fragment's poses with the learned potential PET-MAD (95 atoms): 997 s on 16 vCPUs (Intel Xeon).", "a search for a step's saddles with the learned potential PET-MAD (95 atoms): 1,382 s on 16 vCPUs (Intel Xeon).", "rev-vdW-DF2 search for a saddle and its ends in our DFT code, with the learned potential PET-MAD choosing the steps, 2 runs (95 atoms): 387 to 1,321 s each on 16 vCPUs (AMD EPYC).", "rev-vdW-DF2 relaxation of a slab in our DFT code (84 atoms): 34 s on 16 vCPUs (Intel Xeon).", "rev-vdW-DF2 single point on a slab in our DFT code, with a search for lower electronic states, 3 runs (84 to 95 atoms): 63 to 366 s each on 16 vCPUs (AMD EPYC, Intel Xeon).", "r²SCAN+rVV10 single point on a slab in our DFT code, with a search for lower electronic states, 2 runs (84 to 95 atoms): 99 to 119 s each on 16 vCPUs (AMD EPYC).", "optB88-vdW single point on a slab in our DFT code, with a search for lower electronic states, 2 runs (84 to 95 atoms): 45 to 56 s each on 16 vCPUs (AMD EPYC).", "RPBE single point on a slab in our DFT code, with a search for lower electronic states, 2 runs (84 to 95 atoms): 31 to 78 s each on 16 vCPUs (AMD EPYC, Intel Xeon).", "searches for saddles and their ends with a learned potential, and not DFT (95 atoms): 9 s on one shared H100.", "rev-vdW-DF2 force constants of an adsorbate by finite differences in our DFT code, 2 runs (95 atoms): 625 to 1,119 s each on 16 vCPUs (Intel Xeon)."]}